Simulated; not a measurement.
{"subject": "A step of wet etching: the Si–O bond of Si(CH₂Cl)(OH)₂–OSiH₃, attacked in water by F⁻, with 3 further water molecules", "context": "The cluster is a free molecule that stands for one site of a low-k film or a silane's monolayer, with no lattice to hold it. The etchant is met in ammonium fluoride and buffered HF. Clusters and etchants are crossed systematically, so this needn't be a workable etch, and one step's rate isn't a film's etch rate.", "cluster_smiles": "O[Si:1](O)(CCl)[O:2][SiH3]", "etchant_smiles": "[F-:3]", "numbered_atoms": "1 is the centre, 2 leaves it, and 3 or an atom like it attacks. Protons on N, O, S and halogens are free to move, so the names are of the starting forms.", "total_charge": -1, "method": {"search": "A learned potential (OrbMol-v2), with a correction for the solvent that we fitted to DFT, searched at random for the complexes, intermediates and saddles, with protons passing directly or by way of the other molecules. It kept only paths on which the named etchant breaks the named bond, though a water may bind the centre too, and which leave the cluster's other bonds whole. So an attack by another of the molecules, on another bond or on a capping group may be faster. Most of that search ran on a quicker network that we taught to copy the potential, which then refined the lowest. All structures are closed shells, so no path by way of radicals, or of the solid's own electrons and holes, was searched.", "structures_and_vibrations": "B3LYP-D4 in PySCF, in a C-PCM continuum of water with SMD's radii (but at least 2 Å for metals), then converged the lowest candidates, followed each saddle downhill to both its ends by relaxations in short steps, and gave the vibrations, by differences of its forces. Its basis is def2-SVP on H to F, and def2-TZVP on heavier atoms without the main groups' f functions, with diffuse functions on N, chalcogens and halogens. Every structure, vibration and energy here is from DFT or beyond. ", "energies": "Final energies are single points by PySCF, in the def2-TZVPD basis with density fitting, in SMD's continuum of water at 25 °C, with SMD18's radii for Br and I and at least 2 Å for each metal. Elements past Kr have def2's scalar-relativistic core potentials, and there is no other relativity, no spin–orbit coupling and no counterpoise correction. The second continuum is C-PCM, with 1.2 times the van der Waals radii (1.32 Å for H, and at least 2.4 Å for metals) and no surface tensions. The values in a vacuum are on the same structures. There most ions with two or more negative charges don't bind their last electrons, which only the basis holds in. CCSD(T) is a composite estimate of its basis limit in a vacuum, with ωB97M-V's solvation energy added: Hartree–Fock in quadruple zeta, MP2's correlation extrapolated from triple and quadruple zeta (both by PySCF), and Psi4's DLPNO-CCSD(T) less its local MP2 in triple zeta, with its normal cut-offs, but for a tight one on pairs and looser ones on triples. The bases are jun-cc-pV(n+d)Z for H, B to F and Al to Cl, cc-pwCVnZ for the d block, and aug-cc-pwCVnZ less its highest diffuse shell for the heavier p block, with core potentials from Cu on. The d block's outer cores and the heavier p block's d shells are correlated, and other cores are frozen. On 14 small reactions of ours, the local approximation was 0.014 eV (0.6% of their mean size) from canonical CCSD(T) on average, and at most 0.04 eV (3%), and bound every complex a little too weakly.", "charges_and_bond_orders": "Charges, Wiberg's bond orders (both in intrinsic atomic orbitals) and frontier levels are ωB97M-V's in SMD. Atoms are numbered by their lines in that point's own structure, and angles are in degrees.", "free_energies": "A free energy adds to each method's energy the zero-point and thermal terms of a rigid rotor and harmonic oscillator, with Grimme's free-rotor entropy for soft modes, at 1 mol/L. Each state is the lowest arrangement that was found for it, with no symmetry number or entropy of conformers, so values are for one bond. Changes of conformer and of hydrogen bonds, the moves of protons away from an intermediate's centre or within the reactants' and products' complexes, and a metal's uptake of water are all taken to be fast.", "barriers_and_rates": "The barrier is the largest rise in free energy along the path, from the separate reactants, their complex, or any intermediate that is reached before that rise's top. B3LYP-D4, with estimated thermal terms, judges which minima off the path are so reached. But where such a minimum seemed deep enough to raise the barrier, and its way in lay within about 30 kJ/mol of that top, ωB97M-V at 25 °C settles it for all methods. Every method's barrier is along the path that is lowest by ωB97M-V, which needn't be its own lowest. Rates are Eyring's, with no tunnelling or recrossing. The continuum is that of pure water at 25 °C at every temperature, which is a rough stand-in for a hot or concentrated bath, and its own entropy is counted in the energy. Bringing molecules together costs a gas's entropy here, so a barrier from the separate reactants probably grows too fast with temperature, by roughly 15 kJ/mol in 100 K, and these rates give no reliable activation energy."}, "known_errors": "These calculations missed their check against measurements, in every method. On 31 measured rates of molecules in water, ωB97M-V's barriers are 13 kJ/mol (17%) off on average, which is over a hundredfold in rate. It orders 49 of 53 clearly different pairs of molecules' rates rightly, but its differences are about as far off as the measured ones are large. Against 19 etch rates of Si, Ge and their compounds, each taken as one site's barrier, it's 27 kJ/mol (30%) off, and orders only 16 of 21 clear pairs rightly, so it doesn't predict selectivities. Its 22 activation energies are 30 kJ/mol (51%) too low on average. No molecule tested an oxidation, fluoride's attack on Si, or any bond of Si or Ge but Si–O, and nothing tested HfO₂, ZrO₂, a low-k film or any III–V compound but AlN. For Si–O bonds, ωB97M-V's barriers are 13 kJ/mol (19%) too high on average for four methylsiloxanes with H₃O⁺ and OH⁻, but 30 (30%) too low against six etch rates of silica. In our own tests, three new searches in place of the one, with an earlier and less thorough way of following them up, moved 102 barriers by 4 kJ/mol (6%) on average, 13 of them by over 10, and by at most 26. Converging and vibrating the structures again in a triple-zeta basis on every atom moved 21 smaller cases' barriers by 1.2 kJ/mol (1.4%) on average, and by at most 4. The forces leave out the grid's response. Adding it, on a finer grid, moved 34 structures' free energies by 0.3 kJ/mol on average (0.4% of a typical barrier), and by at most 3.", "separate_reactants": {"about": "The zero of every level is the cluster alone at 1 mol/L, and the etchant together with its waters at 1 mol/L, each in the continuum.", "cluster": {"centre": "Si2", "centre's_charge": 1.87, "centre's_neighbours": [{"atoms": "Si2–O6", "group": "O(Si), which leaves", "length_ang": 1.624, "bond_order": 0.73, "charge": -1.02, "hydrogen_bonds_accepted": 0}, {"atoms": "Si2–O1", "group": "OH", "length_ang": 1.636, "bond_order": 0.76, "charge": -0.91, "hydrogen_bonds_accepted": 0, "angle_from_the_leaving_atom": 111}, {"atoms": "Si2–O3", "group": "OH", "length_ang": 1.636, "bond_order": 0.76, "charge": -0.91, "hydrogen_bonds_accepted": 0, "angle_from_the_leaving_atom": 111}, {"atoms": "Si2–C4", "group": "CH₂(Cl)", "length_ang": 1.87, "bond_order": 0.73, "charge": -0.72, "angle_from_the_leaving_atom": 109}], "highest_filled_eV": -10.372, "lowest_empty_eV": 0.676}, "etchant_with_its_waters": {"molecules": "F⁻ + 3 H₂O", "highest_filled_eV": -11.043, "imaginary_modes_counted_as_real_per_cm": ["44i"]}}, "mechanism": "associative: the centre takes a new group, and the bond breaks afterwards", "lowest_path_found": [{"point": "the reactants' complex", "molecules": "Si₂CH₇O₃Cl + F⁻ + 3 H₂O", "free_energy_at_25_C_kJ_per_mol": {"ωB97M-V": 13.5, "PBE0-D3(BJ)": 9.3, "r²SCAN-D4": 4.3, "LC-ωPBE-D3(BJ)": 17.9, "CCSD(T)": 18.8, "ωB97M-V in C-PCM": 6.8}, "energy_without_thermal_terms_by_ωB97M-V_kJ_per_mol": -62.6, "centre": "Si2", "centre's_charge": 1.82, "centre's_neighbours": [{"atoms": "Si2–O6", "group": "O(Si), which leaves", "length_ang": 1.643, "bond_order": 0.7, "charge": -1.02, "hydrogen_bonds_accepted": 0}, {"atoms": "Si2–O1", "group": "OH", "length_ang": 1.634, "bond_order": 0.78, "charge": -0.94, "hydrogen_bonds_accepted": 0, "angle_from_the_leaving_atom": 109}, {"atoms": "Si2–O3", "group": "OH", "length_ang": 1.623, "bond_order": 0.81, "charge": -0.95, "hydrogen_bonds_accepted": 0, "angle_from_the_leaving_atom": 109}, {"atoms": "Si2–C4", "group": "CH₂(Cl)", "length_ang": 1.871, "bond_order": 0.75, "charge": -0.69, "angle_from_the_leaving_atom": 109}]}, {"point": "saddle 1", "what": "Between the two ends of its descents, Si2–F8 forms.", "unstable_mode_per_cm": "111i", "that_mode_mostly_changes": ["Si2–F8"], "free_energy_at_25_C_kJ_per_mol": {"ωB97M-V": 38.2, "PBE0-D3(BJ)": 46.4, "r²SCAN-D4": 33.8, "LC-ωPBE-D3(BJ)": 51.0, "CCSD(T)": 43.8, "ωB97M-V in C-PCM": 36.5}, "energy_without_thermal_terms_by_ωB97M-V_kJ_per_mol": -42.2, "centre": "Si2", "centre's_charge": 1.8, "centre's_neighbours": [{"atoms": "Si2–O6", "group": "O(Si), which leaves", "length_ang": 1.675, "bond_order": 0.64, "charge": -1.03, "hydrogen_bonds_accepted": 0}, {"atoms": "Si2–O1", "group": "OH", "length_ang": 1.647, "bond_order": 0.76, "charge": -0.92, "hydrogen_bonds_accepted": 0, "angle_from_the_leaving_atom": 97}, {"atoms": "Si2–O3", "group": "OH", "length_ang": 1.665, "bond_order": 0.72, "charge": -0.92, "hydrogen_bonds_accepted": 0, "angle_from_the_leaving_atom": 97}, {"atoms": "Si2–C4", "group": "CH₂(Cl)", "length_ang": 1.894, "bond_order": 0.71, "charge": -0.69, "angle_from_the_leaving_atom": 104}, {"atoms": "Si2–F8", "group": "F", "length_ang": 2.201, "bond_order": 0.21, "charge": -0.66, "hydrogen_bonds_accepted": 2, "angle_from_the_leaving_atom": 177}]}, {"point": "intermediate 1", "what": "an adduct", "molecules": "Si₂CH₇O₃ClF⁻ + 3 H₂O", "free_energy_at_25_C_kJ_per_mol": {"ωB97M-V": 29.4, "PBE0-D3(BJ)": 36.6, "r²SCAN-D4": 27.9, "LC-ωPBE-D3(BJ)": 38.6, "CCSD(T)": 31.9, "ωB97M-V in C-PCM": 23.0}, "energy_without_thermal_terms_by_ωB97M-V_kJ_per_mol": -51.9, "centre": "Si2", "centre's_charge": 1.82, "centre's_neighbours": [{"atoms": "Si2–O6", "group": "O(Si), which leaves", "length_ang": 1.743, "bond_order": 0.54, "charge": -1.02, "hydrogen_bonds_accepted": 1}, {"atoms": "Si2–O1", "group": "OH", "length_ang": 1.684, "bond_order": 0.7, "charge": -0.91, "hydrogen_bonds_accepted": 0, "angle_from_the_leaving_atom": 91}, {"atoms": "Si2–O3", "group": "OH", "length_ang": 1.697, "bond_order": 0.67, "charge": -0.88, "hydrogen_bonds_accepted": 1, "angle_from_the_leaving_atom": 89}, {"atoms": "Si2–C4", "group": "CH₂(Cl)", "length_ang": 1.906, "bond_order": 0.7, "charge": -0.69, "angle_from_the_leaving_atom": 97}, {"atoms": "Si2–F8", "group": "F", "length_ang": 1.779, "bond_order": 0.44, "charge": -0.67, "hydrogen_bonds_accepted": 0, "angle_from_the_leaving_atom": 177}]}, {"point": "saddle 2", "what": "Between the two ends of its descents, Si2–O6 breaks.", "unstable_mode_per_cm": "136i", "that_mode_mostly_changes": ["Si2–O6"], "free_energy_at_25_C_kJ_per_mol": {"ωB97M-V": 61.9, "PBE0-D3(BJ)": 63.8, "r²SCAN-D4": 52.4, "LC-ωPBE-D3(BJ)": 73.9, "CCSD(T)": 64.7, "ωB97M-V in C-PCM": 56.0}, "energy_without_thermal_terms_by_ωB97M-V_kJ_per_mol": -18.9, "centre": "Si2", "centre's_charge": 1.85, "centre's_neighbours": [{"atoms": "Si2–O6", "group": "O(Si), which leaves", "length_ang": 2.365, "bond_order": 0.19, "charge": -1.04, "hydrogen_bonds_accepted": 2}, {"atoms": "Si2–O1", "group": "OH", "length_ang": 1.637, "bond_order": 0.78, "charge": -0.93, "hydrogen_bonds_accepted": 0, "angle_from_the_leaving_atom": 86}, {"atoms": "Si2–O3", "group": "OH", "length_ang": 1.653, "bond_order": 0.74, "charge": -0.91, "hydrogen_bonds_accepted": 0, "angle_from_the_leaving_atom": 80}, {"atoms": "Si2–C4", "group": "CH₂(Cl)", "length_ang": 1.885, "bond_order": 0.73, "charge": -0.7, "angle_from_the_leaving_atom": 80}, {"atoms": "Si2–F8", "group": "F", "length_ang": 1.649, "bond_order": 0.56, "charge": -0.62, "hydrogen_bonds_accepted": 0, "angle_from_the_leaving_atom": 175}]}, {"point": "the products' complex", "molecules": "SiCH₃O₂ClF⁻ + SiH₄O + 3 H₂O", "free_energy_at_25_C_kJ_per_mol": {"ωB97M-V": 35.7, "PBE0-D3(BJ)": 30.2, "r²SCAN-D4": 23.3, "LC-ωPBE-D3(BJ)": 44.7, "CCSD(T)": 37.3, "ωB97M-V in C-PCM": 27.4}, "energy_without_thermal_terms_by_ωB97M-V_kJ_per_mol": -39.5, "centre": "Si2", "centre's_charge": 1.84, "centre's_neighbours": [{"atoms": "Si2–O6", "group": "OH(Si), which leaves", "length_ang": 3.572, "bond_order": 0, "charge": -0.94, "hydrogen_bonds_accepted": 1}, {"atoms": "Si2–O1", "group": "OH", "length_ang": 1.641, "bond_order": 0.76, "charge": -0.95, "hydrogen_bonds_accepted": 0}, {"atoms": "Si2–O3", "group": "O", "length_ang": 1.584, "bond_order": 0.97, "charge": -1.07, "hydrogen_bonds_accepted": 2}, {"atoms": "Si2–C4", "group": "CH₂(Cl)", "length_ang": 1.877, "bond_order": 0.72, "charge": -0.71}, {"atoms": "Si2–F8", "group": "F", "length_ang": 1.641, "bond_order": 0.58, "charge": -0.61, "hydrogen_bonds_accepted": 0}], "imaginary_modes_counted_as_real_per_cm": ["14i"]}], "barrier": {"at_25_C_kJ_per_mol": {"ωB97M-V": 61.9, "PBE0-D3(BJ)": 63.8, "r²SCAN-D4": 52.4, "LC-ωPBE-D3(BJ)": 73.9, "CCSD(T)": 64.7, "ωB97M-V in C-PCM": 56.0}, "range_over_the_methods_kJ_per_mol": 21.5, "that_range_as_percent_of_ωB97M-V's_barrier": 35, "by_ωB97M-V_it_runs": "from the separate reactants to saddle 2", "its_parts_by_ωB97M-V_kJ_per_mol": {"energy_in_a_vacuum": -115.9, "the_continuum": 97.0, "zero_point_energy": 17.0, "thermal_enthalpy": -6.6, "minus_T_times_entropy": 70.4}, "the_same_rise_by_the_structures'_B3LYP-D4_kJ_per_mol": 77.1}, "rates": [{"celsius": 25, "barrier_by_ωB97M-V_kJ_per_mol": 61.9, "log10_of_the_rate_per_second_with_1_mol_per_L_of_etchant": {"ωB97M-V": 1.9, "PBE0-D3(BJ)": 1.6, "r²SCAN-D4": 3.6, "LC-ωPBE-D3(BJ)": -0.2, "CCSD(T)": 1.5, "ωB97M-V in C-PCM": 3.0}, "log10_of_the_dilute_rate_constant_from_the_separate_reactants_by_ωB97M-V_L_per_mol_s": 1.9}, {"celsius": 80, "barrier_by_ωB97M-V_kJ_per_mol": 74.3, "log10_of_the_rate_per_second_with_1_mol_per_L_of_etchant": {"ωB97M-V": 1.9, "PBE0-D3(BJ)": 1.6, "r²SCAN-D4": 3.3, "LC-ωPBE-D3(BJ)": 0.1, "CCSD(T)": 1.5, "ωB97M-V in C-PCM": 2.8}}], "net_reaction": {"about": "That bond's reaction with the neutral reagent, between separate molecules in the continuum with no explicit water, each at 1 mol/L but for water, which is pure. Against eight measured equilibria, ωB97M-V's net reactions are 28 kJ/mol (109%) too favourable for the four in which HF replaces a borate's OH, and 6 (47%) off on average for the rest. Against the NBS tables (Wagman et al., J. Phys. Chem. Ref. Data 11, Suppl. 2, 1982), ωB97M-V in SMD hydrates a lone HF 14 kJ/mol (43%) too weakly, and a water 4 kJ/mol (16%) too strongly, which by itself makes the side with HF too high.", "smiles": "F + O[Si](O)(CCl)O[SiH3] >> O[SiH3] + O[Si](O)(F)CCl", "free_energy_at_25_C_kJ_per_mol": {"ωB97M-V": -27.4, "PBE0-D3(BJ)": -25.1, "r²SCAN-D4": -29.7, "LC-ωPBE-D3(BJ)": -24.0, "CCSD(T)": -24.9, "ωB97M-V in C-PCM": -24.3}, "energy_without_thermal_terms_by_ωB97M-V_kJ_per_mol": -21.0}, "starts_in_the_search": 9826, "series": ["Si(OH)₂R–OSiH₃, in which what changes is the group R on the centre", "Si(CH₂Cl)(OH)₂–OSiH₃ with each etchant"], "structures_ang": {"the separate cluster": ["O 0.907 -0.767 2.161", "Si 0.746 -0.020 0.715", "O 1.870 1.166 0.806", "C 1.090 -1.209 -0.687", "Cl 0.921 -0.357 -2.291", "O -0.747 0.593 0.526", "Si -2.075 0.906 -0.398", "H 0.304 -1.491 2.392", "H 1.916 1.835 0.107", "H 2.110 -1.614 -0.648", "H 0.378 -2.046 -0.699", "H -2.448 -0.300 -1.175", "H -3.182 1.275 0.514", "H -1.789 2.029 -1.321"], "the reactants' complex": ["O 0.061 0.318 -1.625", "Si -0.103 -1.093 -0.818", "O -1.517 -1.263 -0.038", "C -0.022 -2.475 -2.075", "Cl 1.622 -2.556 -2.859", "O 1.134 -1.258 0.251", "Si 2.735 -0.984 0.507", "F -2.189 0.434 1.688", "O 0.134 1.376 2.401", "O -2.663 2.526 0.211", "O 0.097 2.532 -0.129", "H 0.112 1.165 -1.095", "H -1.801 -0.587 0.666", "H -0.195 -3.455 -1.611", "H -0.751 -2.341 -2.886", "H 3.275 -0.040 -0.501", "H 3.476 -2.265 0.436", "H 2.893 -0.401 1.862", "H 0.730 0.632 2.569", "H -0.750 0.964 2.192", "H -3.128 2.226 -0.585", "H -2.556 1.708 0.773", "H 0.286 2.166 0.768", "H -0.880 2.673 -0.100"], "saddle 1": ["O -0.112 1.065 -1.011", "Si 0.065 -0.535 -0.660", "O -1.287 -1.482 -0.442", "C 1.598 -1.011 0.344", "Cl 2.993 -1.696 -0.617", "O 0.426 -1.039 -2.215", "Si 0.603 -2.398 -3.100", "F -0.498 0.048 1.387", "O 0.929 1.876 2.595", "O -2.726 1.417 1.639", "O -0.729 3.204 0.739", "H -0.321 1.714 -0.306", "H -1.658 -1.379 0.447", "H 2.005 -0.137 0.867", "H 1.354 -1.772 1.095", "H 1.851 -2.319 -3.899", "H -0.541 -2.538 -4.040", "H 0.652 -3.615 -2.249", "H 0.452 1.114 2.170", "H 1.848 1.791 2.301", "H -1.938 0.820 1.547", "H -3.332 1.144 0.934", "H -1.558 2.778 1.047", "H -0.076 2.949 1.426"], "intermediate 1": ["O 1.802 1.248 1.261", "Si 0.272 0.559 1.408", "O -1.088 1.277 0.689", "C 0.028 -0.918 2.587", "Cl 0.470 -2.587 1.999", "O 0.509 -0.364 -0.052", "Si 1.811 -0.754 -0.956", "F -0.029 1.571 2.840", "O -1.734 -1.683 -0.859", "O -0.805 2.181 -1.874", "O -1.692 -0.128 -3.208", "H 2.012 1.867 1.975", "H -1.524 1.917 1.270", "H 0.623 -0.767 3.497", "H -1.026 -0.980 2.893", "H 2.961 -1.227 -0.144", "H 1.410 -1.851 -1.875", "H 2.271 0.392 -1.785", "H -1.497 -2.617 -0.965", "H -0.916 -1.251 -0.507", "H -0.892 1.863 -0.940", "H 0.148 2.294 -2.007", "H -1.751 -0.745 -2.446", "H -1.363 0.705 -2.802"], "saddle 2": ["O 0.113 -1.447 -1.575", "Si 0.384 -1.992 -0.055", "O 1.805 -1.627 0.708", "C -1.149 -2.283 1.002", "Cl -1.866 -3.958 0.894", "O -0.070 0.227 0.625", "Si -0.591 0.851 2.027", "F 0.836 -3.525 -0.463", "O 0.502 2.682 -2.646", "O 1.891 1.643 -0.541", "O -1.379 0.861 -1.615", "H -0.404 -0.615 -1.698", "H 1.806 -0.726 1.063", "H -1.952 -1.600 0.705", "H -0.931 -2.122 2.066", "H -0.263 2.304 2.133", "H 0.026 0.181 3.212", "H -2.071 0.732 2.193", "H 0.327 3.615 -2.454", "H 1.083 2.371 -1.903", "H 2.551 0.994 -0.827", "H 1.172 1.103 -0.104", "H -0.991 0.773 -0.703", "H -0.830 1.554 -2.044"], "the products' complex": ["O -1.582 -0.793 -1.068", "Si -0.433 -1.708 -0.336", "O 0.748 -0.896 0.338", "C -1.310 -2.923 0.794", "Cl -2.047 -2.063 2.224", "O 0.244 1.413 1.265", "Si -0.579 1.593 2.679", "F 0.155 -2.694 -1.508", "O 1.271 1.634 -2.863", "O 2.690 0.011 -1.205", "O -0.943 1.826 -1.229", "H -1.388 0.179 -1.176", "H 0.450 0.459 0.922", "H -0.621 -3.674 1.204", "H -2.134 -3.446 0.288", "H -0.369 2.988 3.142", "H -0.084 0.652 3.717", "H -2.039 1.373 2.503", "H 1.769 2.460 -2.954", "H 1.841 1.049 -2.298", "H 1.972 -0.377 -0.618", "H 3.098 -0.749 -1.646", "H -0.542 1.859 -0.332", "H -0.167 1.827 -1.841"]}, "run_times": ["search by a learned potential (OrbMol-v2) plus a model of solvation (24 atoms): 635 s on 32 vCPUs (AMD EPYC).", "convergence of saddles, with the descents to their ends, by B3LYP-D4 in C-PCM water, in PySCF, 2 runs (24 atoms): 620 to 704 s each on 8 vCPUs (AMD EPYC).", "relaxation of the lowest candidates by B3LYP-D4 in C-PCM water, in PySCF, 3 runs (24 atoms): 329 to 610 s each on 8 vCPUs (AMD EPYC).", "vibrations by B3LYP-D4 in C-PCM water, in PySCF, 6 runs (14 to 24 atoms): 149 to 811 s each on 16 vCPUs (AMD EPYC, Intel Xeon).", "search by a learned potential (OrbMol-v2) plus a model of solvation, 2 runs (10 to 14 atoms): 122 to 170 s each on 16 vCPUs (AMD EPYC, Intel Xeon).", "relaxation of the lowest candidates by B3LYP-D4 in C-PCM water, in PySCF, 5 runs (2 to 14 atoms): 12 to 190 s each on 4 vCPUs (AMD EPYC, Intel Xeon).", "vibrations by B3LYP-D4 in C-PCM water, in PySCF, 4 runs (2 to 10 atoms): 7 to 184 s each on 4 vCPUs (AMD EPYC, Intel Xeon).", "search by a learned potential (OrbMol-v2) plus a model of solvation, 3 runs (2 to 10 atoms): 11 to 107 s each on 4 vCPUs (AMD EPYC).", "def2-TZVPD single points in PySCF, in four functionals in SMD water, and in ωB97M-V also in C-PCM and a vacuum, 10 runs (2 to 24 atoms): 11 to 1,448 s each on 4 vCPUs (AMD EPYC, Intel Xeon)."]}